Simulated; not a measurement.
{"formula": "LaInTeO6", "space_group": "P312", "property": "dielectric response", "method": {"name": "r²SCAN perturbation theory, at 0 K", "program": "dft", "known_error": "In our tests against measurements, in r²SCAN, electronic permittivities of main-group and closed-shell compounds were typically 4% too high (65 crystals), and static ones under 20 were 4% off (85, mostly measured at room temperature)."}, "notes": ["The indices and the reflectance, at normal incidence, hold well below the gap and above the vibrations, and the polarisability is by Clausius and Mossotti's relation. A single permittivity is a mean over directions, and the single index and the reflectance follow from the mean electronic permittivity. The principal indices are listed lowest first, and the birefringence is their spread.", "Tensors have x along a and y in the plane of a and b, and a Born tensor is that of the atom at its site's listed position, with a row for each direction of the field.", "The listed frequencies are harmonic, at Γ and transverse, with each degenerate set given once. Stability away from Γ wasn't calculated.", "The static permittivity is for a cell that keeps its shape, so it leaves out any part from a piezoelectric strain.", "The values leave out spin–orbit coupling.", "The remaining notes are on the crystal's structure and ground state.", "The gap in r²SCAN is typically 20 to 30% too narrow, by our tests."], "values": {"static_permittivity": 13.6, "electronic_permittivity": 3.69, "ionic_permittivity": 9.93, "refractive_index": 1.92, "principal_refractive_indices": [1.873, 1.945, 1.945], "birefringence": 0.072, "reflectance_below_the_gap": 0.099, "electronic_polarisability_Å3_per_formula_unit": 14.7, "static_permittivity_tensor": [[13.6, 0, 0], [0, 13.6, 0], [0, 0, 13.8]], "electronic_permittivity_tensor": [[3.78, 0, 0], [0, 3.78, 0], [0, 0, 3.51]], "born_charges_e": [{"site": "La", "mean": 4.45, "tensor": [[4.18, 0, 0], [0, 4.18, 0], [0, 0, 4.98]]}, {"site": "In", "mean": 3.18, "tensor": [[3.62, 0, 0], [0, 3.62, 0], [0, 0, 2.31]]}, {"site": "Te", "mean": 5.09, "tensor": [[5.41, 0, 0], [0, 5.41, 0], [0, 0, 4.47]]}, {"site": "O", "mean": -2.12, "tensor": [[-2.15, -0.24, 0.77], [-0.24, -2.25, 0.25], [0.84, 0.22, -1.96]]}], "infrared_active_frequencies_cm-1": [102, 127, 132, 196, 267, 267, 317, 409, 450, 492, 548, 595, 628], "permittivity_that_each_adds": [1.1, 2.97, 1.22, 0.3, 0.21, 0.99, 0.34, 0.65, 0.62, 1.01, 0.03, 0.26, 0.22], "other_optical_frequencies_cm-1": [338, 567, 699], "highest_polar_longitudinal_frequency_cm-1": 706}, "structure": {"cell": {"a": 5.402, "c": 5.137}, "sites": [["La", "1a", 0, 0, 0], ["In", "1d", "1/3", "2/3", 0.5], ["Te", "1f", "2/3", "1/3", 0.5], ["O", "6l", 0.38, 0.0317, 0.7144]], "relaxed_in": "r²SCAN", "starting_structure": "a calculated one from the Alexandria database"}, "ground_state": {"method": "r²SCAN", "program": "dft", "energy_above_hull_meV_per_atom": 13, "magnetic_order": "none"}, "notes_on_the_results": {"notes": ["Of the 9.93 that the ions add to the mean permittivity, 2.97 comes from the vibration at 127 cm⁻¹ (kinetic energy 70% La, 11% O and 11% In), 1.22 from that at 132 cm⁻¹ (48% La, 40% In and 11% O) and 1.10 from that at 102 cm⁻¹ (32% O, 29% Te, 27% In and 12% La). The polar vibrations' mean frequency, weighted by what each adds and taken over inverse squares, is 157 cm⁻¹.", "The lowest optical vibration's kinetic energy is 32% O, 29% Te, 27% In and 12% La, and the highest one's 100% O."]}, "run_times": {"this_property": ["r²SCAN DFPT Γ-point phonons, permittivity and Born charges with their ground state (9 atoms, 81 k-points, further k-points of its own for the field's response): 13 s on 16 vCPUs (AMD EPYC)."]}}